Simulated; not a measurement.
{"material": "amorphous SiO₂/largely crystalline HfO₂ with an oxide layer of 50% Ba and 50% Sc", "family": "dipole layers between amorphous silica and largely crystalline hafnia", "design": {"dopant": "Sc", "codopant": "Ba", "share": 50}, "added_cations_1e14_per_cm2": {"Ba": 3.63, "Sc": 3.63}, "method": "Learned potentials made this structure. NEP89 quenched the two films, and PET-MAD relaxed them, and then, with every mass set to 25 u, melted the middle of the stack at 5000 K, held it at 3200 K for 4.5 ps, cooled it to 1400 K in 9 ps and then to 100 K, and relaxed it. r²SCAN at 500 eV (PAW, Γ point, dipole correction) then relaxed it for up to 12 steps, towards 0.12 eV/Å. Atoms tagged 0 stayed where the potentials put them, and those tagged 2 moved as one body. The undoped stacks' and crystalline oxides' values were calculated beforehand in the DFT code, with the same PAW files. A threshold shift is the vacuum step of a blank, which is the same stack with a layer of HfO₂, less this stack's.", "check_against_measurements": "This method missed its check: for six elements, differences between mean shifts were 0.32 V off, where 0.25 was allowed and predicting no change gives 0.44. That supports a large change's direction, and not its size. The other quantities are unchecked. No measured shift was compared for Ba. Measured with Sc alone, in other stacks: −0.05 V for a whole film of its oxide, with fixed charge taken out (Adachi et al., ECS Transactions 11(4), 157, 2007).", "limits": "There is no silicon channel, gate metal or fixed charge, and the layer was put at the interface by hand. The potentials have no explicit long-range electrostatics. PET-MAD's energies favour large dipoles more than r²SCAN's do, so it probably exaggerates differences between layers. The slab's free faces can set its gap. The melt's height is fixed by an assumed volume for each oxide, which the added thickness mostly repeats.", "note": "This is one small glass. Its step scatters from glass to glass by 0.6 to 1.2 V, depending on the layer, so only the mean of many is a prediction. A state's shares are as the DFT code divides it among the atoms, and another division would give other shares.", "zero_of_the_shifts": "The blank only adds HfO₂ to HfO₂, which should shift nothing, yet its vacuum step lies 0.26 ± 0.05 V from that of the stack with no layer, for an unknown cause. So the zero of these shifts is unsure by about that much, and those from the blank were mostly more negative than the measured ones.", "threshold_shift_of_all_cells_V": {"mean": -0.88, "standard_error": 0.081, "cells": 128, "mean_from_the_stack_with_no_layer": -0.615}, "r2SCAN": {"vacuum_step_hafnia_less_silica_eV": -1.167, "slab_gap_eV": 3.407, "highest_filled_state_shares": {"Si": 0.0, "O": 0.95, "Hf": 0.05, "Ba": 0.0, "Sc": 0.0}, "lowest_empty_state_shares": {"Si": 0.01, "O": 0.47, "Hf": 0.45, "Ba": 0.07, "Sc": 0.0}, "threshold_shift_V": -0.765, "largest_force_left_eV_per_angstrom": 0.108, "dopants": {"Ba": {"effective_coordination_number": 4.56, "oxygen_bond_angstrom": 2.659, "share_of_its_oxygens_on_Si": 0.41, "share_of_its_oxygens_on_Hf": 0.59}, "Sc": {"effective_coordination_number": 4.9, "oxygen_bond_angstrom": 2.095, "share_of_its_oxygens_on_Si": 0.69, "share_of_its_oxygens_on_Hf": 0.31}}, "Si_O_Si_bridges": 41, "oxygens_on_one_Si": 14, "O_O_bonds": 0}, "structure_from_the_learned_potentials": {"cell_angstrom": [10.5, 10.5, 29.0], "elements": "Si O O O O Si Si O O O Si O Si O O Si Si O Si Si O O O O O O O Si O O Si O O O O O O O Si O Si Si O O Si O Si O O O O Si O O O O Si O O O Si O O Si O O Si O O Si Si Si O Hf Hf O O O O O O O O Hf O Hf O O O O O Hf O Hf O Hf O O O O O Hf Hf O O Hf Hf O O O O O Hf Hf O O O O Hf Hf O O O O Hf Hf O O O O Hf Hf O O Hf Hf O Hf Hf O O O Hf O O O O O Ba Sc Sc O O Ba O Ba Sc O Sc O O Ba", "tags": "000001011011011100101010101100101100001101100101011011011110000110100100221222121111112221212121122121112212111222111122122112111222222112212211111111111111111111", "positions_angstrom": [[2.89, 8.423, 5.66], [7.888, 6.806, 6.008], [8.286, 2.009, 6.986], [9.665, 8.575, 5.512], [4.387, 8.602, 5.084], [2.117, 0.409, 13.72], [6.776, 9.222, 8.541], [4.288, 3.644, 9.503], [0.126, 4.113, 12.666], [8.072, 8.752, 7.677], [8.718, 6.202, 15.944], [0.07, 4.702, 10.031], [1.938, 3.24, 6.727], [6.964, 10.354, 9.611], [9.589, 8.493, 12.681], [9.206, 5.518, 9.77], [1.843, 8.073, 8.201], [3.144, 2.26, 6.247], [8.612, 7.47, 11.932], [1.388, 6.0, 6.202], [6.015, 2.055, 10.471], [4.971, 0.527, 5.495], [6.972, 8.789, 18.189], [1.742, 9.541, 5.302], [8.062, 4.625, 10.49], [8.966, 5.626, 8.196], [9.23, 6.999, 10.476], [7.3, 4.985, 11.875], [0.643, 9.047, 7.66], [0.4, 2.81, 6.423], [10.121, 1.069, 10.064], [2.182, 4.626, 5.964], [4.378, 7.747, 11.113], [1.808, 0.271, 15.329], [7.006, 9.18, 5.25], [5.868, 2.868, 5.939], [1.496, 6.551, 7.733], [10.315, 5.756, 5.904], [2.918, 7.118, 10.723], [6.308, 7.844, 9.351], [8.16, 8.385, 6.083], [7.219, 0.986, 10.736], [7.267, 0.488, 12.254], [10.125, 0.452, 6.032], [8.85, 5.644, 6.573], [2.231, 3.905, 11.037], [0.329, 9.528, 6.122], [2.123, 8.264, 9.783], [4.987, 1.571, 7.998], [0.522, 2.141, 10.852], [1.959, 7.053, 11.989], [9.874, 1.693, 7.004], [10.396, 10.095, 10.587], [7.102, 8.105, 11.764], [2.157, 7.042, 5.224], [5.984, 5.811, 11.36], [5.935, 7.391, 10.858], [3.078, 5.857, 9.698], [8.626, 1.644, 10.369], [5.635, 9.435, 7.414], [4.702, 1.822, 6.406], [6.578, 3.609, 8.3], [3.113, 8.473, 7.277], [0.601, 3.699, 11.203], [8.417, 7.76, 16.332], [1.97, 3.516, 8.312], [2.817, 4.249, 9.55], [10.328, 1.296, 8.489], [8.047, 4.34, 6.109], [5.483, 2.697, 9.079], [7.188, 3.207, 6.831], [5.518, 9.542, 5.801], [3.48, 2.154, 22.088], [10.479, 0.684, 23.481], [5.389, 7.336, 18.542], [6.975, 2.154, 22.092], [5.224, 4.641, 23.858], [5.23, 7.083, 23.908], [8.646, 3.676, 20.075], [5.231, 9.891, 23.854], [1.29, 3.131, 15.572], [5.253, 8.575, 20.233], [8.783, 8.885, 20.086], [8.779, 7.51, 18.564], [1.905, 0.489, 19.404], [10.449, 10.353, 19.427], [10.476, 4.682, 21.901], [10.474, 7.405, 22.095], [10.484, 9.933, 21.896], [0.082, 8.689, 18.081], [1.732, 9.888, 23.852], [5.904, 4.918, 16.593], [3.476, 4.683, 21.902], [0.336, 4.422, 16.632], [10.477, 2.157, 22.094], [6.705, 4.502, 19.752], [1.806, 8.502, 20.273], [3.477, 7.403, 22.098], [8.725, 4.642, 23.856], [0.042, 3.351, 18.304], [6.981, 7.401, 22.089], [3.49, 9.818, 19.817], [0.034, 4.556, 19.881], [1.66, 5.714, 17.544], [1.731, 1.83, 23.904], [3.48, 0.684, 23.479], [7.486, 9.746, 16.308], [8.723, 7.086, 23.916], [9.183, 3.042, 16.207], [4.743, 3.85, 15.564], [8.697, 0.954, 19.805], [3.483, 9.928, 21.897], [6.978, 5.935, 23.485], [8.726, 3.272, 22.383], [5.053, 0.507, 19.385], [7.334, 0.764, 17.659], [9.995, 5.614, 15.1], [5.899, 9.99, 15.294], [6.976, 0.686, 23.483], [8.727, 8.521, 22.38], [5.433, 6.934, 16.576], [1.725, 4.638, 23.857], [8.731, 9.894, 23.848], [5.063, 5.335, 18.571], [8.67, 2.328, 18.094], [1.726, 8.519, 22.38], [10.428, 6.526, 19.542], [10.112, 0.83, 17.661], [2.715, 9.505, 13.104], [5.225, 1.835, 23.911], [5.226, 3.274, 22.383], [5.23, 8.52, 22.382], [1.721, 7.08, 23.91], [6.978, 9.931, 21.9], [10.472, 5.934, 23.486], [6.957, 10.297, 19.649], [1.681, 3.645, 20.316], [1.728, 3.272, 22.381], [3.474, 5.933, 23.488], [8.962, 10.334, 15.159], [8.725, 1.834, 23.91], [6.978, 4.679, 21.901], [1.518, 7.435, 18.599], [0.624, 0.256, 13.035], [5.341, 3.278, 20.315], [7.195, 3.767, 12.9], [7.012, 3.672, 17.897], [7.206, 6.486, 19.314], [5.616, 1.76, 13.898], [0.01, 1.337, 15.628], [9.035, 3.874, 13.962], [3.461, 8.283, 18.248], [3.063, 1.676, 13.405], [3.422, 2.822, 18.74], [9.172, 5.722, 17.463], [3.757, 8.668, 15.31], [1.01, 8.989, 11.902], [7.474, 5.341, 15.383], [9.109, 0.16, 13.169], [9.355, 1.988, 13.884], [8.307, 6.038, 12.696], [2.686, 4.186, 13.716]]}, "structure_after_r2SCAN": {"cell_angstrom": [10.5, 10.5, 29.0], "elements": "Si O O O O Si Si O O O Si O Si O O Si Si O Si Si O O O O O O O Si O O Si O O O O O O O Si O Si Si O O Si O Si O O O O Si O O O O Si O O O Si O O Si O O Si O O Si Si Si O Hf Hf O O O O O O O O Hf O Hf O O O O O Hf O Hf O Hf O O O O O Hf Hf O O Hf Hf O O O O O Hf Hf O O O O Hf Hf O O O O Hf Hf O O O O Hf Hf O O Hf Hf O Hf Hf O O O Hf O O O O O Ba Sc Sc O O Ba O Ba Sc O Sc O O Ba", "tags": "000001011011011100101010101100101100001101100101011011011110000110100100221222121111112221212121122121112212111222111122122112111222222112212211111111111111111111", "positions_angstrom": [[2.89, 8.423, 5.66], [7.888, 6.806, 6.008], [8.286, 2.009, 6.986], [9.665, 8.575, 5.512], [4.387, 8.602, 5.084], [1.841, 0.465, 13.696], [6.776, 9.222, 8.541], [4.274, 3.587, 9.555], [0.003, 4.029, 12.624], [8.072, 8.752, 7.677], [8.356, 6.22, 15.954], [0.04, 4.65, 10.013], [1.938, 3.24, 6.727], [7.001, 10.368, 9.585], [9.494, 8.477, 12.656], [9.179, 5.473, 9.766], [1.843, 8.073, 8.201], [3.144, 2.26, 6.247], [8.535, 7.427, 11.925], [1.388, 6.0, 6.202], [6.09, 2.068, 10.45], [4.971, 0.527, 5.495], [6.567, 8.836, 18.159], [1.742, 9.541, 5.302], [8.043, 4.56, 10.479], [8.966, 5.626, 8.196], [9.178, 6.948, 10.486], [7.226, 4.947, 11.822], [0.643, 9.047, 7.66], [0.4, 2.81, 6.423], [10.211, 0.986, 10.062], [2.182, 4.626, 5.964], [4.336, 7.731, 11.137], [1.475, 0.318, 15.295], [7.006, 9.18, 5.25], [5.868, 2.868, 5.939], [1.496, 6.551, 7.733], [10.315, 5.756, 5.904], [2.889, 7.083, 10.729], [6.264, 7.863, 9.344], [8.16, 8.385, 6.083], [7.216, 0.936, 10.77], [7.078, 0.427, 12.278], [10.125, 0.452, 6.032], [8.85, 5.644, 6.573], [2.199, 3.928, 11.065], [0.329, 9.528, 6.122], [2.128, 8.222, 9.779], [4.987, 1.571, 7.998], [0.61, 2.096, 10.798], [1.924, 7.01, 11.995], [9.874, 1.693, 7.004], [10.583, 9.989, 10.423], [7.035, 8.076, 11.765], [2.157, 7.042, 5.224], [5.946, 5.784, 11.258], [5.881, 7.38, 10.835], [3.092, 5.828, 9.705], [8.73, 1.441, 10.6], [5.635, 9.435, 7.414], [4.702, 1.822, 6.406], [6.578, 3.609, 8.3], [3.113, 8.473, 7.277], [0.576, 3.646, 11.182], [8.063, 7.786, 16.326], [1.97, 3.516, 8.312], [2.811, 4.224, 9.572], [10.328, 1.296, 8.489], [8.047, 4.34, 6.109], [5.491, 2.691, 9.077], [7.188, 3.207, 6.831], [5.518, 9.542, 5.801], [3.069, 2.271, 22.082], [10.068, 0.8, 23.475], [4.989, 7.395, 18.538], [6.564, 2.27, 22.086], [4.814, 4.758, 23.852], [4.82, 7.199, 23.903], [8.25, 3.76, 20.089], [4.82, 10.007, 23.848], [0.955, 3.172, 15.644], [4.862, 8.662, 20.223], [8.356, 8.959, 20.08], [8.376, 7.557, 18.573], [1.517, 0.575, 19.412], [10.065, 10.401, 19.466], [10.066, 4.798, 21.895], [10.063, 7.522, 22.09], [10.074, 10.05, 21.891], [-0.319, 8.737, 18.082], [1.321, 10.005, 23.846], [5.544, 4.972, 16.602], [3.066, 4.799, 21.896], [-0.052, 4.427, 16.689], [10.066, 2.273, 22.089], [6.32, 4.574, 19.754], [1.357, 8.618, 20.268], [3.067, 7.52, 22.092], [8.314, 4.758, 23.85], [-0.37, 3.363, 18.349], [6.571, 7.518, 22.084], [3.095, 9.9, 19.803], [-0.363, 4.648, 19.87], [1.215, 5.68, 17.734], [1.321, 1.946, 23.898], [3.069, 0.8, 23.473], [7.173, 9.787, 16.303], [8.313, 7.202, 23.91], [8.839, 3.061, 16.214], [4.4, 3.909, 15.561], [8.298, 1.021, 19.823], [3.073, 10.044, 21.891], [6.567, 6.052, 23.479], [8.315, 3.388, 22.377], [4.648, 0.576, 19.354], [6.978, 0.793, 17.656], [9.658, 5.63, 15.136], [5.626, 10.066, 15.249], [6.566, 0.802, 23.478], [8.316, 8.638, 22.374], [5.041, 6.987, 16.576], [1.314, 4.754, 23.851], [8.321, 10.011, 23.843], [4.681, 5.395, 18.572], [8.279, 2.371, 18.125], [1.316, 8.636, 22.374], [9.986, 6.633, 19.591], [9.741, 0.863, 17.699], [2.534, 9.573, 13.14], [4.814, 1.951, 23.905], [4.816, 3.39, 22.377], [4.82, 8.636, 22.376], [1.31, 7.197, 23.904], [6.567, 10.048, 21.894], [10.062, 6.05, 23.48], [6.556, 10.349, 19.634], [1.276, 3.752, 20.324], [1.318, 3.388, 22.375], [3.064, 6.05, 23.482], [8.698, 10.332, 15.188], [8.315, 1.951, 23.904], [6.568, 4.796, 21.896], [1.1, 7.498, 18.641], [0.407, 0.242, 12.923], [4.944, 3.366, 20.313], [7.072, 3.737, 12.852], [6.635, 3.71, 17.904], [6.8, 6.555, 19.326], [5.346, 1.772, 13.766], [-0.294, 1.357, 15.712], [8.886, 3.832, 13.926], [3.046, 8.342, 18.26], [2.773, 1.748, 13.418], [3.016, 2.935, 18.767], [8.775, 5.744, 17.486], [3.467, 8.756, 15.353], [0.928, 8.954, 11.886], [7.101, 5.394, 15.384], [8.913, 0.128, 13.212], [9.193, 1.956, 13.917], [8.209, 5.994, 12.679], [2.415, 4.247, 13.81]]}, "run_times": ["melt and quench of 2 cells with the learned potential PET-MAD, 64 runs (162 atoms): 1,989 to 7,762 s each on 4 vCPUs (AMD EPYC, Intel Xeon).", "r²SCAN relaxation, 128 runs (162 atoms): 109 to 644 s each on 16 vCPUs (AMD EPYC, Intel Xeon).", "HSE06 single point, 4 runs (162 atoms): 524 to 730 s each on 16 vCPUs (AMD EPYC)."]}